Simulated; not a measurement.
{"title": "Co-reactant's ligand exchange, on α-cristobalite SiO₂(101) with 4.9 single silanols per nm²: first Al(acac)₃ binds at O–H and loses acac as Hacac; and in this step H₂O replaces the grafted group's acac with OH, releasing Hacac", "sort": "co-reactant's ligand exchange", "process": "Steps of this sort occur in a co-reactant's half-cycle of atomic layer deposition. These molecules and this surface are one of many combinations that were calculated for comparison, and need not be a working process.", "equation": "O–Al(acac)₂* + H₂O → O–Al(OH)(acac)* + Hacac", "notation": "A star marks what is bound to the surface. The atoms before a grafted atom count the surface's hydrogens that its ligands have taken, and it may be bonded to more. acac is acetylacetonato.", "surface": "α-cristobalite SiO₂(101) with 4.9 single silanols per nm², carrying the product of O–H* + Al(acac)₃ → O–Al(acac)₂* + Hacac. Its Al atom is bonded to one O of the face's own", "molecules": ["Al(acac)₃, tris(acetylacetonato)aluminium", "H₂O, water", "Hacac, acetylacetone (enol)"], "series": [{"series": "on several surfaces: first Al(acac)₃ binds at X–H and loses acac as Hacac; and in this step H₂O replaces the grafted group's acac with OH, releasing Hacac", "what_changes": "the surface", "here": "α-cristobalite SiO₂(101) with 4.9 single silanols per nm²"}, {"series": "on α-cristobalite SiO₂(101) with 4.9 single silanols per nm²: first M(acac)₃ binds at O–H and loses acac as Hacac; and in this step H₂O replaces the grafted group's acac with OH, releasing Hacac", "what_changes": "the central atom M", "here": "Al"}, {"series": "on α-cristobalite SiO₂(101) with 4.9 single silanols per nm²: first AlL₃ binds at O–H and loses L as HL; and in this step H₂O replaces the grafted group's L with OH, releasing HL", "what_changes": "the ligand L", "here": "acac"}, {"series": "on α-cristobalite SiO₂(101) with 4.9 single silanols per nm²: first Al(acac)₃ binds at O–H and loses acac as Hacac; and in this step H₂O replaces the grafted group's acac with OH, releasing Hacac, with or without a helper, whose own adsorption counts in energies from the gas", "what_changes": "the helping molecule", "here": "none"}], "method": {"slab": "The slab was cut from the bulk crystal, with two sheets of tetrahedra. Its lowest layers are held at the bulk's places, and their cut bonds are capped with H. Its top was annealed with the learned potential PET-MAD-S 1.6, and r²SCAN+rVV10 then chose among several forms. The cell has r²SCAN+rVV10's own lattice constants. For this record DFT relaxed all but the 40 held atoms of the slab's 140 (AlSi₃₂C₁₀H₂₉O₆₈), in a periodic cell of 12.86 by 12.86 Å at 99° (1.63 nm²) that is 27.5 Å high. Any DFT that went into making the slab beforehand, as for its lattice constants, was done in our DFT code, another plane-wave PAW code.", "dft": "Plane-wave PAW DFT in VASP 6.6.1, with a cutoff of 500 eV, the Γ point alone, Gaussian smearing of 0.01 eV and a dipole correction. Each gas is one molecule in a box, at the same cutoff. The PAW datasets are VASP's Al, C_GW_new, H_GW, O_GW_new and Si, whose projectors are applied in real space on slabs. Structures were converged on r²SCAN+rVV10's own forces, to 0.03 eV/Å unless a doubt says otherwise, by our optimiser, in which a learned potential only chooses the next point. Each energy is then a single point from a fresh start, with its total moment held at a whole number. Where a closed shell on a slab had orbitals that polarise easily, or a narrow gap, a start with opposed moments was tried too, and a triplet if that won, if the gap was narrow or, in r²SCAN+rVV10, if one atom had filled and empty levels close together. A molecule with a small gap was tried at other total moments. Other methods began from r²SCAN+rVV10's moments, and on a slab kept an open shell's total. The lowest state is given, and that search can miss a lower one. The values in HSE06-D3(BJ), rev-vdW-DF2 and RPBE are such single points on r²SCAN+rVV10's structures, and not those methods' own minima or saddles. RPBE has no dispersion term, so can put a state that dispersion binds, as it does a large adsorbed molecule, far too high. Short launches in RPBE start each run, seed its spins, and print the charges of r²SCAN+rVV10's orbitals, which they then hold still. Their energies and forces, of which VASP can warn, aren't used.", "search": "Paths were searched with the potential PET-MAD (PET-MAD-S 1.6, learned from r²SCAN without spin), with D3(BJ) added. From 9 choices of reacting atoms it relaxed 221 poses with the bonds half made, tried to climb from 32 of them to saddles, and drove the bonds from 20 other starts, and found 21 paths, repeats included. The choices were of these sorts: at the grafted Al, with the molecule's hydrogen going straight to the acac; at the grafted Al, with the molecule's proton passed on by an OH bonded to one Si. A second learned potential made 174 further searches for saddles and relaxed 200 poses of the adsorbed gas. The path that is given began as the second potential's proposal. 6 of the lowest paths were then tried in DFT. The record gives one that runs downhill from the gas if there is one, and otherwise the lowest, preferring those without side reactions. Each saddle has a negative curvature in DFT, and was followed down on both sides. A lower path, or another reaction altogether, may exist. Any barrier between the gas and the path's start wasn't searched for in DFT.", "zero_point_terms": "They are harmonic, from the vibrations of 11 atoms at and around the reacting bonds, with all the others held. Each is for r²SCAN+rVV10's own states, and needn't suit a method whose value is between others. None is given for a value whose free molecule isn't wholly among those atoms. DFT's are from central differences of 0.03 Å, which soften the turning of an X–H, so that a free H₂'s or HF's reads up to about 200i cm⁻¹. "}, "known_errors": ["This sort of step missed our check against measurements. Against 4 measured apparent activation energies, of silanes with silica's OH and of water with Al–CH₃, with zero-point terms added, r²SCAN+rVV10 was off by 0.27 eV on average (31% of their mean size), and too low in 2. On the same structures the error was 0.26 eV (30%) in HSE06-D3(BJ), 0.28 eV (33%) in rev-vdW-DF2, 0.48 eV (56%) in RPBE. Of 5 differences over 0.3 eV between those cases, r²SCAN+rVV10 had the right sign in 3, and was off by 0.45 eV (55%) on average. One reference was measured in supercritical CO₂, and one is our slope through two measured rates. No barrier of a metal precursor, or on a nitride, was checked. As a rough test of energies, one molecule's ligand exchanges in r²SCAN+rVV10 released this share of a whole cycle's measured heat, which includes the film's condensation: 72% for Al₂O₃. These checks, and any counts of repeated searches, are from calculations in our DFT code, another code. On our DFT code's structures for 81 cases, VASP's barriers and energies differed from that code's by a mean 0.016 eV in r²SCAN+rVV10 (1.4% of their mean size), by 0.009 eV or less in HSE06-D3(BJ) and RPBE (under 1%), and by 0.031 eV in rev-vdW-DF2 (3%). In the 38 quickest of 64 cases that were repeated whole, r²SCAN+rVV10's values differed by a median 0.013 eV (1%). But three of those searches ended with another path or site, and had values up to fourfold, or 1.5 eV, apart.", "In 97 random steps of this kind, searched with one potential, a second search with twice the tries found a path more than 0.1 eV lower, or one with no barrier, in 16, where barriers averaged 0.9 eV. Three slower ones hadn't ended, and neither search can find a mechanism that wasn't among its routes.", "In our DFT code, a finer k-mesh moved barriers and reaction energies by under 0.01 eV on average (under 1%), and by 0.17 eV at most.", "Energies are electronic ones, extrapolated to no smearing, with no zero-point, thermal or entropy terms and no spin–orbit coupling. They hold for this slab and coverage, and the slab's size wasn't varied for this case."], "doubts": ["Some of these results are doubtful; see the notes after them."], "reacting_bonds": {"site_and_mechanism": "at the grafted Al, with the molecule's hydrogen going straight to the acac", "bonds_to_form": ["H142–O115", "Al112–O141"], "bonds_to_break": ["O141–H142"], "bonds_free_to_break_or_stay": ["Al112–O115", "Al112–O119"]}, "outcome": "One saddle was found on the path. The path's largest rise is from the adsorbed complex to the products apart.", "values": [{"quantity": "barrier", "definition": "The energy of the saddle less that of the adsorbed complex. The path itself starts 0.10 eV above the latter, and no barrier between those two was calculated.", "eV": {"r²SCAN+rVV10": 0.78, "HSE06-D3(BJ)": 0.83, "rev-vdW-DF2": 0.79, "RPBE": 0.65}}, {"quantity": "saddle's energy from the gas", "definition": "The energy of the saddle less that of the reactants apart. It's negative where the saddle lies below the gas's level.", "eV": {"r²SCAN+rVV10": -0.06, "HSE06-D3(BJ)": 0.02, "rev-vdW-DF2": 0.01, "RPBE": 0.3}}, {"quantity": "reverse barrier", "definition": "The energy of the saddle less that of the path's end.", "eV": {"r²SCAN+rVV10": 0.05, "HSE06-D3(BJ)": 0.04, "rev-vdW-DF2": 0.05, "RPBE": 0.01}}, {"quantity": "largest rise", "definition": "Each method's own largest rise from one state to a later one, between the reactants and the products, among the states that it calculated. In r²SCAN+rVV10 it's from the adsorbed complex to the products apart.", "eV": {"r²SCAN+rVV10": 1.7, "HSE06-D3(BJ)": 1.63, "rev-vdW-DF2": 1.55, "RPBE": 0.65}, "agreement": "The slab's 3 methods with dispersion span 0.15 eV, or 9% of r²SCAN+rVV10's value."}, {"quantity": "adsorption energy", "definition": "The energy of the adsorbed complex less that of the reactants apart. It's negative where the gas binds, before it reacts. Only places near the reacting sites were searched.", "eV": {"r²SCAN+rVV10": -0.84, "HSE06-D3(BJ)": -0.81, "rev-vdW-DF2": -0.78, "RPBE": -0.35}}, {"quantity": "reaction energy", "definition": "The energy of the products apart less that of the reactants apart. It's negative where the step releases energy. The surface after was relaxed from this path's end, and may not be in its lowest form.", "eV": {"r²SCAN+rVV10": 0.85, "HSE06-D3(BJ)": 0.82, "rev-vdW-DF2": 0.77, "RPBE": 0.07}, "agreement": "The slab's 3 methods with dispersion agree on the sign, and span 0.08 eV, or 9% of r²SCAN+rVV10's value. RPBE, without dispersion, has the same sign as r²SCAN+rVV10."}, {"quantity": "reaction energy to the lowest product found", "definition": "The same equation's energy, to the lowest product of a separate search over sites and conformers, which a learned potential proposed and DFT relaxed. No path to that product was calculated. This case's series take this value. Its route or site, before it relaxed: at the grafted Al, with the molecule's hydrogen going straight to the acac. In it Al112 is bonded to O98, O141, O129 and O133; O141 is bonded to H143 and Al112.", "eV": {"r²SCAN+rVV10": 0.65, "HSE06-D3(BJ)": 0.59, "rev-vdW-DF2": 0.57, "RPBE": -0.09}, "agreement": "The slab's 3 methods with dispersion agree on the sign, and span 0.08 eV, or 12% of r²SCAN+rVV10's value. RPBE, without dispersion, has the opposite sign to r²SCAN+rVV10."}, {"quantity": "reaction energy before anything leaves", "definition": "The energy of the path's end less that of the reactants apart.", "eV": {"r²SCAN+rVV10": -0.11, "HSE06-D3(BJ)": -0.02, "rev-vdW-DF2": -0.04, "RPBE": 0.3}}, {"quantity": "desorption energy of what leaves", "definition": "The energy of the products apart less that of the path's end. It includes the surface's relaxation afterwards, and no barrier to it was searched for.", "eV": {"r²SCAN+rVV10": 0.96, "HSE06-D3(BJ)": 0.84, "rev-vdW-DF2": 0.81, "RPBE": -0.23}, "agreement": "The slab's 3 methods with dispersion agree on the sign, and span 0.15 eV, or 16% of r²SCAN+rVV10's value. RPBE, without dispersion, has the opposite sign to r²SCAN+rVV10."}], "notes": ["No rate is given, since the barrier or the vibrations that were calculated don't support one.", "HSE06-D3(BJ)'s exact exchange is on VASP's coarser grid (PRECFOCK = Fast). "], "states": {"about": "All of these are r²SCAN+rVV10's, unless a key names another method. An atom's number is its place in the cell, and a bonded neighbour is any atom within about 1.3 times the sum of the covalent radii, which at a saddle can be a mere contact. Energies count from the surface before the step, with any arriving gas far away. An imaginary wavenumber is from DFT's curvature along a direction that the optimiser's model gave, so its size is roughly a lower limit. Stiff vibrations are the harmonic ones above 1300 cm⁻¹, of the atoms around the reacting bonds alone. A slab's gap and edges are those of the whole thin slab at its k-points, surface states and underside included, so they aren't the material's own. Where a molecule has no bound empty level, its LUMO is a state of its box. The dipole is the whole cell's, and is positive where its positive end is on top. Bader's charges are from VASP's smooth valence density, in basins that critic2 found, and in tests lay up to 0.23 e from those of our DFT code (about 6% of Si's, and 10% of H's). Bader's charges are left out where their basins were doubtful, and on a slab with covalent bonds between like atoms, where their signs can mislead. Hirshfeld's are on another scale, and are usually several times smaller. ", "in_order": [{"state": "the surface before the step", "is": "a minimum", "lengths_Å": {"Al112–O115": 1.82, "Al112–O119": 1.92}, "stiff_vibrations_per_cm": [1398, 1545], "bonded_neighbours_Å": {"Al112": "O98 1.75, O133 1.81, O115 1.82, O129 1.86, O119 1.92", "O115": "C114 1.29, Al112 1.82", "O119": "C117 1.28, Al112 1.92"}, "hirshfeld_charges_e": {"Al112": 0.5, "O115": -0.21, "O119": -0.16}, "gap_eV": {"r²SCAN+rVV10": 3.43, "HSE06-D3(BJ)": 4.28}, "band_edges_from_the_vacuum_eV": {"r²SCAN+rVV10": {"highest_filled": -5.92, "lowest_empty": -2.49}, "HSE06-D3(BJ)": {"highest_filled": -6.4, "lowest_empty": -2.12}}, "dipole_e_Å": 0.75}, {"state": "the arriving gas", "is": "a molecule of H₂O", "lengths_Å": {"O141–H142": 0.96}, "stiff_vibrations_per_cm": [1629, 3778, 3882], "bonded_neighbours_Å": {"O141": "H142 0.96, H143 0.96", "H142": "O141 0.96"}, "bader_charges_e": {"O141": -1.25, "H142": 0.62}, "hirshfeld_charges_e": {"O141": -0.31, "H142": 0.15}, "homo_lumo_gap_eV": {"r²SCAN+rVV10": 7.19, "HSE06-D3(BJ)": 7.95}}, {"state": "the adsorbed complex", "is": "a minimum off the path, the lowest that was found with the gas whole, which may lie at another site", "energy_eV": -0.84, "lengths_Å": {"O141–H142": 0.97, "O141–H101": 1.7, "H142–O129": 1.95}, "stiff_vibrations_per_cm": [1396, 1545, 1645, 3579, 3725], "bonded_neighbours_Å": {"H101": "O97 0.99", "O129": "C128 1.28, Al112 1.89", "O141": "H143 0.97, H142 0.97", "H142": "O141 0.97"}, "bader_charges_e": {"H101": 0.7, "O129": -1.31, "O141": -1.31, "H142": 0.66, "sum over the atoms from the gas": 0.01}, "hirshfeld_charges_e": {"H101": 0.11, "O129": -0.18, "O141": -0.24, "H142": 0.12}, "gap_eV": {"r²SCAN+rVV10": 3.64, "HSE06-D3(BJ)": 4.5}, "dipole_e_Å": 0.68}, {"state": "the path's start", "is": "a minimum", "energy_eV": -0.75, "lengths_Å": {"H142–O115": 2.55, "Al112–O141": 2.09, "O141–H142": 0.97, "Al112–O115": 1.89, "Al112–O119": 1.9}}, {"state": "the saddle", "is": "a saddle", "energy_eV": -0.06, "lengths_Å": {"H142–O115": 1.37, "Al112–O141": 1.93, "O141–H142": 1.07, "Al112–O115": 2.89, "Al112–O119": 1.84}, "angles_deg": {"O141–H142–O115": 162, "Al112–O115–H142": 49, "H142–O141–Al112": 93, "O115–Al112–O141": 56, "O119–Al112–O141": 86}, "stiff_vibrations_per_cm": [1384, 1528, 1574, 2109, 3744], "bonded_neighbours_Å": {"Al112": "O98 1.72, O133 1.83, O119 1.84, O129 1.85, O141 1.93", "O115": "C114 1.27", "O119": "C117 1.29, Al112 1.84", "O141": "H143 0.97, H142 1.07, Al112 1.93", "H142": "O141 1.07"}, "bader_charges_e": {"Al112": 2.52, "O115": -1.23, "O119": -1.33, "O141": -1.43, "H142": 0.68}, "hirshfeld_charges_e": {"Al112": 0.49, "O115": -0.21, "O119": -0.18, "O141": -0.18, "H142": 0.11}, "gap_eV": {"r²SCAN+rVV10": 3.76, "HSE06-D3(BJ)": 4.6}, "dipole_e_Å": 0.71}, {"state": "the path's end", "is": "a minimum", "energy_eV": -0.11, "lengths_Å": {"H142–O115": 1.07, "Al112–O141": 1.82, "O141–H142": 1.38, "Al112–O115": 3.25, "Al112–O119": 1.9}, "stiff_vibrations_per_cm": [1409, 1524, 1558, 2016, 3784], "bonded_neighbours_Å": {"Al112": "O98 1.73, O141 1.82, O133 1.83, O129 1.86, O119 1.90", "O115": "H142 1.07, C114 1.30", "O119": "C117 1.27, Al112 1.90", "O141": "H143 0.96, Al112 1.82", "H142": "O115 1.07"}, "hirshfeld_charges_e": {"Al112": 0.49, "O115": -0.16, "O119": -0.17, "O141": -0.25, "H142": 0.1}, "gap_eV": {"r²SCAN+rVV10": 3.44, "HSE06-D3(BJ)": 4.27}, "dipole_e_Å": 0.88}, {"state": "the surface after the step", "is": "a minimum", "lengths_Å": {"Al112–O141": 1.71}, "stiff_vibrations_per_cm": [3683], "bonded_neighbours_Å": {"Al112": "O141 1.71, O98 1.73, O133 1.79, O129 1.79", "O141": "H143 0.97, Al112 1.71"}, "bader_charges_e": {"Al112": 2.48, "O141": -1.46}, "hirshfeld_charges_e": {"Al112": 0.55, "O141": -0.34}, "gap_eV": {"r²SCAN+rVV10": 3.83, "HSE06-D3(BJ)": 4.68}, "band_edges_from_the_vacuum_eV": {"r²SCAN+rVV10": {"highest_filled": -6.76, "lowest_empty": -2.94}, "HSE06-D3(BJ)": {"highest_filled": -7.27, "lowest_empty": -2.59}}, "dipole_e_Å": 0.46}, {"state": "the leaving gas", "is": "a molecule of C₅H₈O₂", "lengths_Å": {"H142–O115": 1.04}, "stiff_vibrations_per_cm": [1331, 1548, 1634, 2530], "bonded_neighbours_Å": {"O115": "H142 1.04, C114 1.31", "O119": "C117 1.25", "H142": "O115 1.04"}, "hirshfeld_charges_e": {"O115": -0.17, "O119": -0.23, "H142": 0.11}, "homo_lumo_gap_eV": {"r²SCAN+rVV10": 4.04, "HSE06-D3(BJ)": 4.91}}]}, "structures": {"about": "Positions in Å of the reacting groups and the atoms that hold them, with the vacuum along +z. The slab is periodic in its plane, so two bonded atoms may be printed a cell apart. The minima and saddles are r²SCAN+rVV10's.", "the path's start": "O98 1.11 11.33 13.77; Al112 1.34 11.17 15.53; C113 3.21 10.88 19.28; C114 2.89 11.46 17.94; O115 2.02 10.82 17.25; C116 3.52 12.63 17.51; C117 3.21 13.25 16.30; C118 3.85 14.54 15.90; O119 2.36 12.77 15.47; H120 2.28 10.78 19.86; H121 3.92 11.48 19.84; H122 3.61 9.87 19.15; H123 4.25 13.10 18.16; H124 4.64 14.84 16.59; H125 4.25 14.45 14.89; H126 3.08 15.32 15.87; O129 0.43 9.54 15.63; O133 -0.11 12.14 16.13; O141 2.97 9.99 14.99; H142 3.22 9.29 15.61; H143 2.78 9.53 14.14", "the saddle": "O98 1.15 11.37 13.69; Al112 1.35 11.23 15.40; C113 3.93 11.58 19.73; C114 3.49 11.69 18.30; O115 2.80 10.73 17.85; C116 3.86 12.84 17.57; C117 3.33 13.29 16.36; C118 3.83 14.57 15.78; O119 2.36 12.74 15.71; H120 3.05 11.46 20.36; H121 4.51 12.43 20.07; H122 4.52 10.66 19.85; H123 4.58 13.49 18.03; H124 4.73 14.93 16.27; H125 4.04 14.43 14.71; H126 3.05 15.34 15.85; O129 0.56 9.60 15.75; O133 -0.06 12.13 16.16; O141 3.01 10.26 15.49; H142 3.06 10.36 16.56; H143 2.98 9.33 15.23", "the path's end": "O98 1.24 11.41 13.70; Al112 1.49 11.21 15.39; C113 4.43 12.06 19.72; C114 3.93 12.00 18.32; O115 3.34 10.88 18.04; C116 4.11 13.08 17.46; C117 3.47 13.40 16.25; C118 3.90 14.66 15.56; O119 2.48 12.79 15.72; H120 3.57 11.96 20.40; H121 4.94 13.00 19.94; H122 5.09 11.22 19.92; H123 4.79 13.84 17.83; H124 4.84 15.04 15.94; H125 3.98 14.48 14.49; H126 3.13 15.43 15.69; O129 0.62 9.59 15.67; O133 0.14 12.11 16.26; O141 3.08 10.36 15.66; H142 3.27 10.66 16.99; H143 3.07 9.41 15.49"}, "notes_on_the_results": {"doubts": ["Another proposed path, which might be lower, came to nothing in DFT. The path has a hump, at which no saddle was found."]}, "run_times": ["search for the lowest product with the learned potential PET-MAD and D3(BJ), 2 runs (143 to 155 atoms): 533 to 1,562 s each on 16 vCPUs (AMD EPYC, Intel Xeon).", "first guesses at the step's saddles with the learned potential PET-MAD and D3(BJ), 2 runs (143 to 155 atoms): 617 to 886 s each on 16 vCPUs (AMD EPYC).", "relaxations with a learned potential, and not DFT, 3 runs (128 to 143 atoms): 48 to 89 s each on one shared H100.", "checks of the proposed structures with the learned potential PET-MAD and D3(BJ), 3 runs (143 to 155 atoms): 82 to 1,146 s each on 8 vCPUs (AMD EPYC, Intel Xeon).", "r²SCAN+rVV10 relaxation in VASP, with the learned potential PET-MAD choosing the steps (112 atoms): 765 s on 16 vCPUs (AMD EPYC).", "r²SCAN+rVV10 single point in VASP, after a rough start in RPBE, 20 runs (112 to 143 atoms): 273 to 2,013 s each on 32 vCPUs (AMD EPYC, Intel Xeon).", "r²SCAN+rVV10 relaxation of a molecule in VASP, with the learned potential PET-MAD choosing the steps, 5 runs (3 to 43 atoms): 92 to 5,948 s each on 8 vCPUs (AMD EPYC, Intel Xeon).", "r²SCAN+rVV10 single point of a molecule in VASP, after a rough start in RPBE, 4 runs (3 to 43 atoms): 86 to 3,876 s each on 8 vCPUs (AMD EPYC, Intel Xeon).", "r²SCAN+rVV10 relaxation in VASP, with the learned potential PET-MAD choosing the steps, 16 runs (128 to 143 atoms): 333 to 1,646 s each on 32 vCPUs (AMD EPYC, Intel Xeon).", "search for the step's paths with the learned potential PET-MAD and D3(BJ) (143 atoms): 9,934 s on 16 vCPUs (AMD EPYC).", "searches for saddles and their ends with a learned potential, and not DFT, 3 runs (143 atoms): 40 to 495 s each on one shared H100.", "turning groups about their bonds, with no energies: 4 s on 4 vCPUs (AMD EPYC).", "r²SCAN+rVV10 search for saddles and their ends in VASP, with the learned potential PET-MAD choosing the steps, 3 runs (143 atoms): 2,803 to 86,461 s each on 32 vCPUs (AMD EPYC, Intel Xeon).", "rev-vdW-DF2 single point in VASP, after a rough start in RPBE, 6 runs (128 to 143 atoms): 543 to 1,070 s each on 16 vCPUs (AMD EPYC, Intel Xeon).", "RPBE single point in VASP, after a rough start in RPBE, 6 runs (128 to 143 atoms): 472 to 816 s each on 16 vCPUs (AMD EPYC, Intel Xeon).", "HSE06-D3(BJ) single point in VASP, after a rough start in RPBE, 6 runs (128 to 143 atoms): 352 to 963 s each on 32 vCPUs (AMD EPYC, Intel Xeon).", "rev-vdW-DF2 single point of a molecule in VASP, after a rough start in RPBE, 2 runs (3 to 15 atoms): 31 to 150 s each on 8 vCPUs (AMD EPYC).", "RPBE single point of a molecule in VASP, after a rough start in RPBE, 2 runs (3 to 15 atoms): 17 to 93 s each on 8 vCPUs (AMD EPYC).", "HSE06-D3(BJ) single point of a molecule in VASP, after a rough start in RPBE, 2 runs (3 to 15 atoms): 25 to 77 s each on 8 vCPUs (AMD EPYC).", "r²SCAN+rVV10 force constants by finite differences in VASP, 5 runs (128 to 143 atoms): 3,379 to 7,425 s each on 32 vCPUs (AMD EPYC, Intel Xeon).", "r²SCAN+rVV10 force constants by finite differences in VASP, 2 runs (3 to 15 atoms): 363 to 1,780 s each on 8 vCPUs (AMD EPYC)."]}